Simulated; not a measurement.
{"material": "TiP on Ge(110)", "family": "metallic compounds on silicon and germanium", "design": {"semiconductor": "Ge", "face": "(110)", "contact": "TiP"}, "name": "TiP on Ge(110)", "semiconductor": "Ge", "semiconductor_face": "(110)", "contact": "TiP", "contact_structure": "relaxed from COD 9008969", "contact_space_group": "P6_3/mmc", "spin": "none, so any magnetic order is left out", "terminating_element": null, "segregated_element": null, "method": "Periodic cells of alternating semiconductor and contact, each with two interfaces and its own orientation of the contact, which takes the strain. The learned potential PET-MAD chose each cell's endings and arrangement. Our DFT code then relaxed all but the semiconductor's middle in r²SCAN (PAW, 480 eV). A barrier joins r²SCAN's Fermi level to the bulk's HSE06 band edges through the electrostatic potential in that middle, with spin–orbit coupling in the valence edge. It and the interface energy are means of the cell's two interfaces. The interface energy is against the bulk semiconductor and the strained contact, whose strain energy is the learned potential's, at the chemical potentials given, which are in the middle of any range that is left free, and against the pure element for any added atoms. That with no reservoir has each cell at the potentials that favour it least, of those that the two crystals allow. A relaxation has settled once its forces are under 0.12 eV/Å and the next step promises under 0.03 eV, or once they are under 0.35 eV/Å and two steps have gained under 0.03 eV.", "check_against_measurements": {"summary": "This method failed its comparison with measurements on such contacts. Against published barriers of 12 compound contacts on Si and Ge, half of them sputtered nitrides and most with one reading, it was 0.30 eV off (root mean square). The difference between two contacts was 0.36 eV off, which is worse than the 0.26 eV of predicting none, and had the right sign in only 7 of 18 pairs that differ by 0.2 eV or more. Three of the nitrides, including the worst miss, had an amorphous layer at the interface, which the calculation lacks, but it fails without them too. SiGe and interface energies are unchecked. So these values are this method's, and aren't known to be a real contact's.", "properties": {}}, "known_limit": "In the comparison with measurements, six of the seven contacts on Ge whose electron barriers were calculated under 0.35 eV measure 0.49 to 0.60 eV. So a low calculated electron barrier on Ge, or a high one for holes, is probably not a real contact's.", "notes": ["every interface is clean and at 0 K; the search lets the outer 3 to 4 Å of each crystal mix, which for a reactive metal can take up most or all of the contact, as that may be only 11 Å thick", "the search is short and can miss the lowest arrangement, and the barriers have no image lowering or band bending", "the k-mesh is shifted to leave out the zone's centre, so states at a band's very edge aren't sampled; a negative barrier means that the Fermi level lies in the band, and its size is rough", "VASP supplied the band edges' small steps from the k-mesh to the true extrema, and the spin–orbit shift"], "electron_barrier_eV": 0.45, "hole_barrier_eV": 0.21, "hse06_band_gap_eV": 0.65, "interface_energy_J_per_m2": 1.47, "interface_energy_with_no_reservoir_J_per_m2": 2.59, "values_are": "means over the cells", "cells_without_a_result": 0, "barrier_standard_error_eV": 0.1, "barrier_standard_error_is": "from the 0.14 eV by which such a contact's cells usually scatter", "chemical_potentials_against_the_elements_eV": {"Ge": 0.0, "Ti": -1.32, "P": -1.32}, "cells": [{"contact_face": "(0001)", "contact_strains_percent": [-4.4, -6.3], "area_angstrom2": 113.9, "formula": "Ge134P60Ti72", "electron_barrier_eV": 0.49, "hole_barrier_eV": 0.17, "interface_energy_J_per_m2": 1.41, "k_mesh": [6, 2, 1], "largest_force_eV_per_angstrom": 0.08, "relaxation_settled": true, "thickest_mixed_layer_angstrom": 0.0, "contact_atoms": 132, "contact_atoms_over_3.6_angstrom_from_the_semiconductors": 106, "structure_from_the_learned_potential": {"lattice_angstrom": [[0.0, 5.676, 0.0], [-20.067, 0.0, 0.0], [-0.239, 1.004, 43.687]], "species": ["Ti", "Ti", "Ti", "Ti", "Ti", "Ti", "Ti", "Ti", "Ti", "Ti", "Ti", "Ti", "P", "P", "P", "P", "P", "P", "P", "P", "P", "P", "P", "P", "Ti", "Ti", "Ti", "Ti", "Ti", "Ti", "Ti", "Ti", "Ti", "Ti", "Ti", "Ti", "Ge", "Ge", "Ge", "Ge", "Ge", "Ge", "Ge", "Ge", "Ge", "Ge", "Ge", "Ge", "Ge", "Ge", "Ge", "Ge", "Ge", "Ge", "Ge", "Ge", "Ge", "Ge", "Ge", "Ge", "Ge", "Ge", "Ge", "Ge", "Ge", "Ge", "Ge", "Ge", "Ge", "Ge", "Ge", "Ge", "Ge", "Ge", "Ge", "Ge", "Ge", "Ge", "Ge", "Ge", "Ge", "Ge", "Ge", "Ge", "Ge", "Ge", "Ge", "Ge", "Ge", "Ge", "Ge", "Ge", "Ge", "Ge", "Ge", "Ge", "Ge", "Ge", "Ge", "Ge", "Ge", "Ge", "Ge", "Ge", "Ge", "Ge", "Ge", "Ge", "Ge", "Ge", "Ge", "Ge", "Ge", "Ge", "Ge", "Ge", "Ge", "Ge", "Ge", "Ge", "Ge", "Ge", "Ge", "Ge", "Ge", "Ge", "Ge", "Ge", "Ge", "Ge", "Ge", "Ge", "Ge", "Ge", "Ge", "Ge", "Ge", "Ge", "Ge", "Ge", "Ge", "Ge", "Ge", "Ge", "Ge", "Ge", "Ge", "Ge", "Ge", "Ge", "Ge", "Ge", "Ge", "Ge", "Ge", "Ge", "Ge", "Ge", "Ge", "Ge", "Ge", "Ge", "Ge", "Ge", "Ge", "Ge", "Ge", "Ge", "Ge", "Ge", "Ti", "Ti", "Ti", "Ti", "Ti", "Ti", "Ti", "Ti", "Ti", "Ti", "Ti", "Ti", "P", "P", "P", "P", "P", "P", "P", "P", "P", "P", "P", "P", "Ti", "Ti", "Ti", "Ti", "Ti", "Ti", "Ti", "Ti", "Ti", "Ti", "Ti", "Ti", "P", "P", "P", "P", "P", "P", "P", "P", "P", "P", "P", "P", "Ti", "Ti", "Ti", "Ti", "Ti", "Ti", "Ti", "Ti", "Ti", "Ti", "Ti", "Ti", "P", "P", "P", "P", "P", "P", "P", "P", "P", "P", "P", "P", "Ti", "Ti", "Ti", "Ti", "Ti", "Ti", "Ti", "Ti", "Ti", "Ti", "Ti", "Ti", "P", "P", "P", "P", "P", "P", "P", "P", "P", "P", "P", "P"], "cartesian_positions_angstrom": [[-0.22, 2.101, -17.237], [-3.588, 2.093, -17.218], [-18.616, 4.941, -17.197], [-1.913, 4.95, -17.214], [-16.936, 2.123, -17.136], [-5.224, 4.953, -17.145], [-6.909, 2.127, -17.1], [-15.256, 4.948, -17.072], [-8.576, 4.958, -17.043], [-13.606, 2.143, -17.022], [-10.24, 2.148, -17.011], [-11.925, 4.973, -17.006], [-1.911, 3.004, -15.822], [-0.22, 0.204, -15.783], [-18.659, 3.034, -15.742], [-16.976, 0.206, -15.699], [-5.189, 3.042, -15.695], [-3.548, 0.23, -15.704], [-6.86, 0.223, -15.632], [-10.245, 0.244, -15.526], [-15.328, 3.049, -15.554], [-13.615, 0.241, -15.529], [-8.527, 3.061, -15.526], [-11.932, 3.072, -15.498], [-0.33, 3.96, -14.409], [-3.471, 3.979, -14.347], [-1.816, 1.129, -14.331], [-18.644, 1.134, -14.312], [-17.115, 4.016, -14.254], [-5.197, 1.174, -14.246], [-6.73, 4.014, -14.199], [-15.393, 1.087, -14.17], [-8.491, 1.098, -14.149], [-10.212, 4.018, -14.099], [-13.668, 4.011, -14.104], [-11.933, 1.165, -14.087], [-4.814, 4.996, -12.395], [-1.967, 5.052, -12.397], [-19.877, 2.303, -12.374], [-11.958, 4.815, -12.317], [-19.225, 4.928, -12.356], [-16.976, 2.237, -12.29], [-6.926, 2.268, -12.262], [-2.432, 2.574, -12.245], [-8.33, 4.604, -12.191], [-15.574, 4.598, -12.201], [-9.757, 2.328, -12.168], [-14.121, 2.321, -12.18], [-19.93, 0.151, -10.152], [-4.238, 0.033, -10.111], [-12.009, 5.628, -10.04], [-2.124, 1.407, -10.077], [-17.813, 1.478, -10.04], [-6.234, 1.468, -10.026], [-10.064, 1.4, -9.949], [-8.131, 5.602, -9.949], [-15.906, 5.591, -9.959], [-13.967, 1.39, -9.948], [-20.043, 4.305, -8.126], [-4.063, 4.273, -8.082], [-2.017, 2.869, -8.064], [-18.022, 2.867, -8.033], [-6.065, 2.849, -8.017], [-12.026, 4.251, -8.017], [-10.053, 2.836, -7.991], [-14.001, 2.834, -7.994], [-15.999, 4.215, -7.977], [-8.062, 4.22, -7.972], [-14.047, 1.419, -6.02], [-10.033, 1.419, -6.02], [-6.02, 1.419, -6.02], [-2.007, 1.419, -6.02], [-18.06, 1.419, -6.02], [-12.04, 0.0, -6.02], [-8.027, 0.0, -6.02], [-4.013, 0.0, -6.02], [0.0, 0.0, -6.02], [-16.053, 0.0, -6.02], [-12.04, 4.257, -4.013], [-8.027, 4.257, -4.013], [-4.013, 4.257, -4.013], [0.0, 4.257, -4.013], [-16.053, 4.257, -4.013], [-10.033, 2.838, -4.013], [-6.02, 2.838, -4.013], [-2.007, 2.838, -4.013], [-18.06, 2.838, -4.013], [-14.047, 2.838, -4.013], [-10.033, 1.419, -2.007], [-6.02, 1.419, -2.007], [-2.007, 1.419, -2.007], [-18.06, 1.419, -2.007], [-14.047, 1.419, -2.007], [-8.027, 0.0, -2.007], [-4.013, 0.0, -2.007], [0.0, 0.0, -2.007], [-16.053, 0.0, -2.007], [-12.04, 0.0, -2.007], [-8.027, 4.257, 0.0], [-4.013, 4.257, 0.0], [0.0, 4.257, 0.0], [-16.053, 4.257, 0.0], [-12.04, 4.257, 0.0], [-6.02, 2.838, 0.0], [-2.007, 2.838, 0.0], [-18.06, 2.838, 0.0], [-14.047, 2.838, 0.0], [-10.033, 2.838, 0.0], [-6.02, 1.419, 2.007], [-2.007, 1.419, 2.007], [-18.06, 1.419, 2.007], [-14.047, 1.419, 2.007], [-10.033, 1.419, 2.007], [-4.013, 0.0, 2.007], [0.0, 0.0, 2.007], [-16.053, 0.0, 2.007], [-12.04, 0.0, 2.007], [-8.027, 0.0, 2.007], [-4.013, 4.257, 4.013], [0.0, 4.257, 4.013], [-16.053, 4.257, 4.013], [-12.04, 4.257, 4.013], [-8.027, 4.257, 4.013], [-2.007, 2.838, 4.013], [-18.06, 2.838, 4.013], [-14.047, 2.838, 4.013], [-10.033, 2.838, 4.013], [-6.02, 2.838, 4.013], [-2.007, 1.419, 6.02], [-18.06, 1.419, 6.02], [-14.047, 1.419, 6.02], [-10.033, 1.419, 6.02], [-6.02, 1.419, 6.02], [0.0, 0.0, 6.02], [-16.053, 0.0, 6.02], [-12.04, 0.0, 6.02], [-8.027, 0.0, 6.02], [-4.013, 0.0, 6.02], [-2.025, 2.888, 7.965], [-18.127, 2.876, 7.987], [-16.076, 4.192, 8.023], [-5.967, 2.856, 7.996], [-0.049, 4.277, 8.007], [-7.968, 4.231, 8.013], [-4.0, 4.283, 8.008], [-12.03, 4.242, 8.073], [-9.989, 2.836, 8.071], [-14.051, 2.777, 8.127], [-18.209, 1.428, 9.928], [-2.031, 1.516, 9.942], [-16.271, 5.604, 10.007], [-3.954, 0.037, 9.984], [-0.128, 5.683, 9.994], [-5.924, 1.47, 9.996], [-7.842, 5.623, 10.013], [-11.933, 5.701, 10.106], [-9.822, 1.399, 10.091], [-14.191, 1.316, 10.199], [-2.039, 2.497, 12.195], [-3.523, 4.771, 12.194], [-11.553, 4.527, 12.26], [-0.633, 4.825, 12.24], [-5.782, 2.422, 12.246], [-18.277, 2.029, 12.284], [-15.092, 2.386, 12.306], [-7.285, 4.945, 12.301], [-17.032, 5.022, 12.321], [-14.212, 4.877, 12.395], [-12.14, 2.056, 12.402], [-9.215, 2.08, 12.378], [-5.513, 0.288, 14.111], [-3.853, 3.075, 14.127], [-2.115, 0.337, 14.138], [-18.77, 0.259, 14.176], [-0.346, 3.074, 14.165], [-7.318, 3.117, 14.172], [-17.043, 3.162, 14.232], [-8.902, 0.251, 14.27], [-15.454, 0.356, 14.331], [-12.24, 0.292, 14.34], [-10.584, 3.111, 14.347], [-13.752, 3.15, 14.394], [-2.118, 4.038, 15.505], [-5.53, 4.045, 15.529], [-3.829, 1.191, 15.558], [-7.183, 1.202, 15.589], [-0.422, 1.189, 15.582], [-18.8, 4.048, 15.611], [-17.169, 1.245, 15.673], [-8.871, 4.052, 15.696], [-10.521, 1.203, 15.726], [-15.471, 4.095, 15.733], [-13.829, 1.245, 15.794], [-12.155, 4.091, 15.816], [-3.813, 4.956, 17.02], [-2.135, 2.141, 17.028], [-5.496, 2.147, 17.046], [-0.46, 4.962, 17.053], [-7.151, 4.983, 17.093], [-18.855, 2.152, 17.104], [-8.82, 2.145, 17.144], [-17.18, 5.006, 17.145], [-15.518, 2.181, 17.194], [-12.148, 2.164, 17.228], [-10.478, 5.007, 17.219], [-13.838, 5.014, 17.237], [-2.145, 0.224, 18.668], [-0.478, 3.068, 18.698], [-5.473, 0.238, 18.691], [-3.812, 3.065, 18.672], [-8.795, 0.26, 18.779], [-7.142, 3.085, 18.729], [-12.153, 0.27, 18.834], [-10.469, 3.096, 18.811], [-15.521, 0.269, 18.804], [-13.835, 3.101, 18.825], [-18.871, 0.239, 18.728], [-17.197, 3.097, 18.769], [-2.148, 2.121, 20.325], [-0.476, 4.967, 20.341], [-5.481, 2.135, 20.345], [-3.815, 4.964, 20.326], [-8.806, 2.163, 20.415], [-7.14, 4.986, 20.379], [-12.15, 2.18, 20.453], [-10.476, 5.011, 20.44], [-15.511, 2.17, 20.43], [-13.831, 5.014, 20.447], [-18.867, 2.139, 20.368], [-17.19, 4.994, 20.402], [-3.82, 1.19, 21.794], [-2.148, 4.023, 21.789], [-7.151, 1.215, 21.848], [-5.486, 4.036, 21.816], [-10.482, 1.243, 21.899], [-8.816, 4.069, 21.877], [-13.824, 1.246, 21.896], [-12.152, 4.088, 21.907], [-17.179, 1.221, 21.852], [-15.5, 4.075, 21.879], [-0.471, 1.193, 21.801], [-18.859, 4.042, 21.823], [-2.148, 0.258, 23.238], [-0.466, 3.103, 23.249], [-5.492, 0.267, 23.277], [-3.823, 3.098, 23.253], [-8.824, 0.297, 23.347], [-7.161, 3.122, 23.314], [-12.153, 0.315, 23.376], [-10.488, 3.145, 23.37], [-15.489, 0.302, 23.335], [-13.82, 3.146, 23.362], [-18.85, 0.274, 23.27], [-17.166, 3.126, 23.302], [-2.147, 2.163, 24.858], [-0.47, 5.016, 24.867], [-5.504, 2.168, 24.909], [-3.822, 5.01, 24.88], [-8.83, 2.193, 25.0], [-7.16, 5.026, 24.961], [-12.158, 2.211, 25.036], [-10.493, 5.042, 25.024], [-15.487, 2.193, 24.981], [-13.82, 5.039, 25.011], [-18.839, 2.179, 24.889], [-17.158, 5.026, 24.932]]}, "structure_relaxed_in_r2scan": {"lattice_angstrom": [[0.0, 5.676, 0.0], [-20.067, 0.0, 0.0], [-0.258, 1.038, 43.591]], "species": ["Ti", "Ti", "Ti", "Ti", "Ti", "Ti", "Ti", "Ti", "Ti", "Ti", "Ti", "Ti", "P", "P", "P", "P", "P", "P", "P", "P", "P", "P", "P", "P", "Ti", "Ti", "Ti", "Ti", "Ti", "Ti", "Ti", "Ti", "Ti", "Ti", "Ti", "Ti", "Ge", "Ge", "Ge", "Ge", "Ge", "Ge", "Ge", "Ge", "Ge", "Ge", "Ge", "Ge", "Ge", "Ge", "Ge", "Ge", "Ge", "Ge", "Ge", "Ge", "Ge", "Ge", "Ge", "Ge", "Ge", "Ge", "Ge", "Ge", "Ge", "Ge", "Ge", "Ge", "Ge", "Ge", "Ge", "Ge", "Ge", "Ge", "Ge", "Ge", "Ge", "Ge", "Ge", "Ge", "Ge", "Ge", "Ge", "Ge", "Ge", "Ge", "Ge", "Ge", "Ge", "Ge", "Ge", "Ge", "Ge", "Ge", "Ge", "Ge", "Ge", "Ge", "Ge", "Ge", "Ge", "Ge", "Ge", "Ge", "Ge", "Ge", "Ge", "Ge", "Ge", "Ge", "Ge", "Ge", "Ge", "Ge", "Ge", "Ge", "Ge", "Ge", "Ge", "Ge", "Ge", "Ge", "Ge", "Ge", "Ge", "Ge", "Ge", "Ge", "Ge", "Ge", "Ge", "Ge", "Ge", "Ge", "Ge", "Ge", "Ge", "Ge", "Ge", "Ge", "Ge", "Ge", "Ge", "Ge", "Ge", "Ge", "Ge", "Ge", "Ge", "Ge", "Ge", "Ge", "Ge", "Ge", "Ge", "Ge", "Ge", "Ge", "Ge", "Ge", "Ge", "Ge", "Ge", "Ge", "Ge", "Ge", "Ge", "Ge", "Ge", "Ge", "Ti", "Ti", "Ti", "Ti", "Ti", "Ti", "Ti", "Ti", "Ti", "Ti", "Ti", "Ti", "P", "P", "P", "P", "P", "P", "P", "P", "P", "P", "P", "P", "Ti", "Ti", "Ti", "Ti", "Ti", "Ti", "Ti", "Ti", "Ti", "Ti", "Ti", "Ti", "P", "P", "P", "P", "P", "P", "P", "P", "P", "P", "P", "P", "Ti", "Ti", "Ti", "Ti", "Ti", "Ti", "Ti", "Ti", "Ti", "Ti", "Ti", "Ti", "P", "P", "P", "P", "P", "P", "P", "P", "P", "P", "P", "P", "Ti", "Ti", "Ti", "Ti", "Ti", "Ti", "Ti", "Ti", "Ti", "Ti", "Ti", "Ti", "P", "P", "P", "P", "P", "P", "P", "P", "P", "P", "P", "P"], "cartesian_positions_angstrom": [[-0.206, 2.09, -17.233], [-3.564, 2.08, -17.207], [-18.597, 4.936, -17.197], [-1.898, 4.929, -17.217], [-16.93, 2.11, -17.151], [-5.214, 4.941, -17.151], [-6.881, 2.108, -17.103], [-15.246, 4.948, -17.077], [-8.559, 4.947, -17.05], [-13.591, 2.123, -17.035], [-10.229, 2.122, -17.018], [-11.909, 4.952, -17.012], [-1.893, 2.994, -15.802], [-0.2, 0.192, -15.784], [-18.641, 3.035, -15.753], [-16.961, 0.21, -15.682], [-5.173, 3.029, -15.696], [-3.528, 0.204, -15.709], [-6.849, 0.211, -15.628], [-10.232, 0.232, -15.522], [-15.304, 3.036, -15.598], [-13.6, 0.237, -15.535], [-8.512, 3.041, -15.568], [-11.917, 3.044, -15.505], [-0.291, 3.956, -14.433], [-3.47, 3.957, -14.361], [-1.811, 1.099, -14.346], [-18.648, 1.156, -14.336], [-17.062, 3.979, -14.317], [-5.178, 1.146, -14.271], [-6.734, 3.98, -14.236], [-15.366, 1.107, -14.192], [-8.49, 1.112, -14.18], [-10.187, 3.994, -14.13], [-13.66, 4.003, -14.147], [-11.923, 1.124, -14.109], [-4.846, 5.051, -12.4], [-2.042, 4.972, -12.35], [-19.883, 2.273, -12.327], [-11.937, 4.688, -12.311], [-19.412, 5.09, -12.356], [-16.974, 2.248, -12.283], [-6.828, 2.253, -12.252], [-2.484, 2.461, -12.25], [-8.278, 4.632, -12.196], [-15.644, 4.636, -12.216], [-9.658, 2.381, -12.138], [-14.155, 2.409, -12.15], [-19.949, 0.198, -10.083], [-4.246, 0.005, -10.068], [-12.005, 5.623, -10.052], [-2.158, 1.401, -10.044], [-17.811, 1.489, -10.029], [-6.222, 1.462, -9.989], [-10.062, 1.408, -9.946], [-8.131, 5.617, -9.942], [-15.901, 5.609, -9.956], [-13.958, 1.396, -9.943], [-20.052, 4.29, -8.11], [-4.073, 4.256, -8.05], [-2.036, 2.867, -8.054], [-18.013, 2.878, -8.024], [-6.077, 2.852, -7.997], [-12.029, 4.261, -8.013], [-10.063, 2.837, -7.984], [-13.997, 2.835, -7.986], [-15.994, 4.222, -7.973], [-8.071, 4.221, -7.967], [-14.047, 1.419, -6.02], [-10.033, 1.419, -6.02], [-6.02, 1.419, -6.02], [-2.007, 1.419, -6.02], [-18.06, 1.419, -6.02], [-12.04, 0.0, -6.02], [-8.027, 0.0, -6.02], [-4.013, 0.0, -6.02], [0.0, 0.0, -6.02], [-16.053, 0.0, -6.02], [-12.04, 4.257, -4.013], [-8.027, 4.257, -4.013], [-4.013, 4.257, -4.013], [0.0, 4.257, -4.013], [-16.053, 4.257, -4.013], [-10.033, 2.838, -4.013], [-6.02, 2.838, -4.013], [-2.007, 2.838, -4.013], [-18.06, 2.838, -4.013], [-14.047, 2.838, -4.013], [-10.033, 1.419, -2.007], [-6.02, 1.419, -2.007], [-2.007, 1.419, -2.007], [-18.06, 1.419, -2.007], [-14.047, 1.419, -2.007], [-8.027, 0.0, -2.007], [-4.013, 0.0, -2.007], [0.0, 0.0, -2.007], [-16.053, 0.0, -2.007], [-12.04, 0.0, -2.007], [-8.027, 4.257, 0.0], [-4.013, 4.257, 0.0], [0.0, 4.257, 0.0], [-16.053, 4.257, 0.0], [-12.04, 4.257, 0.0], [-6.02, 2.838, 0.0], [-2.007, 2.838, 0.0], [-18.06, 2.838, 0.0], [-14.047, 2.838, 0.0], [-10.033, 2.838, 0.0], [-6.02, 1.419, 2.007], [-2.007, 1.419, 2.007], [-18.06, 1.419, 2.007], [-14.047, 1.419, 2.007], [-10.033, 1.419, 2.007], [-4.013, 0.0, 2.007], [0.0, 0.0, 2.007], [-16.053, 0.0, 2.007], [-12.04, 0.0, 2.007], [-8.027, 0.0, 2.007], [-4.013, 4.257, 4.013], [0.0, 4.257, 4.013], [-16.053, 4.257, 4.013], [-12.04, 4.257, 4.013], [-8.027, 4.257, 4.013], [-2.007, 2.838, 4.013], [-18.06, 2.838, 4.013], [-14.047, 2.838, 4.013], [-10.033, 2.838, 4.013], [-6.02, 2.838, 4.013], [-2.007, 1.419, 6.02], [-18.06, 1.419, 6.02], [-14.047, 1.419, 6.02], [-10.033, 1.419, 6.02], [-6.02, 1.419, 6.02], [0.0, 0.0, 6.02], [-16.053, 0.0, 6.02], [-12.04, 0.0, 6.02], [-8.027, 0.0, 6.02], [-4.013, 0.0, 6.02], [-2.007, 2.889, 7.962], [-18.12, 2.857, 7.988], [-16.083, 4.182, 8.009], [-5.957, 2.863, 7.972], [-0.03, 4.282, 8.011], [-7.984, 4.192, 7.973], [-3.985, 4.279, 8.001], [-12.012, 4.249, 8.067], [-10.002, 2.827, 8.047], [-14.041, 2.796, 8.107], [-18.18, 1.421, 9.949], [-2.035, 1.525, 9.952], [-16.27, 5.53, 10.03], [-3.937, 0.02, 9.981], [-0.124, 5.702, 9.996], [-5.932, 1.414, 9.91], [-7.852, 5.596, 9.931], [-11.899, 5.694, 10.089], [-9.796, 1.41, 10.059], [-14.169, 1.227, 10.092], [-2.089, 2.483, 12.225], [-3.462, 4.81, 12.222], [-11.616, 4.602, 12.29], [-0.666, 4.82, 12.24], [-6.185, 1.986, 12.257], [-18.122, 2.095, 12.288], [-14.75, 2.058, 12.342], [-7.444, 5.134, 12.332], [-17.196, 4.916, 12.316], [-14.375, 4.808, 12.278], [-12.037, 2.102, 12.392], [-9.014, 2.053, 12.372], [-5.532, 0.29, 14.203], [-3.84, 3.135, 14.217], [-2.119, 0.372, 14.186], [-18.777, 0.299, 14.185], [-0.392, 3.123, 14.236], [-7.278, 3.215, 14.239], [-17.086, 3.172, 14.317], [-8.89, 0.326, 14.378], [-15.489, 0.3, 14.344], [-12.202, 0.337, 14.379], [-10.545, 3.148, 14.365], [-13.758, 3.168, 14.416], [-2.125, 4.083, 15.568], [-5.514, 4.073, 15.602], [-3.833, 1.224, 15.586], [-7.174, 1.265, 15.651], [-0.423, 1.218, 15.607], [-18.82, 4.088, 15.64], [-17.172, 1.24, 15.691], [-8.871, 4.093, 15.733], [-10.526, 1.261, 15.765], [-15.47, 4.089, 15.755], [-13.851, 1.251, 15.774], [-12.149, 4.113, 15.808], [-3.804, 5.004, 17.073], [-2.139, 2.17, 17.065], [-5.485, 2.183, 17.101], [-0.466, 5.0, 17.094], [-7.153, 5.026, 17.129], [-18.854, 2.178, 17.122], [-8.824, 2.19, 17.187], [-17.177, 5.019, 17.172], [-15.511, 2.186, 17.206], [-12.173, 2.19, 17.244], [-10.494, 5.043, 17.231], [-13.836, 5.03, 17.241], [-2.142, 0.263, 18.678], [-0.474, 3.098, 18.694], [-5.476, 0.274, 18.704], [-3.808, 3.103, 18.684], [-8.811, 0.293, 18.78], [-7.143, 3.123, 18.738], [-12.166, 0.297, 18.829], [-10.489, 3.129, 18.81], [-15.517, 0.285, 18.798], [-13.839, 3.128, 18.821], [-18.865, 0.267, 18.724], [-17.189, 3.116, 18.765], [-2.147, 2.16, 20.324], [-0.472, 4.996, 20.334], [-5.482, 2.167, 20.347], [-3.818, 4.999, 20.327], [-8.817, 2.191, 20.411], [-7.148, 5.019, 20.378], [-12.16, 2.2, 20.446], [-10.485, 5.033, 20.436], [-15.511, 2.187, 20.423], [-13.832, 5.031, 20.442], [-18.865, 2.165, 20.354], [-17.185, 5.012, 20.39], [-3.82, 1.221, 21.759], [-2.146, 4.055, 21.753], [-7.156, 1.243, 21.813], [-5.489, 4.067, 21.783], [-10.49, 1.261, 21.866], [-8.822, 4.092, 21.844], [-13.827, 1.26, 21.864], [-12.156, 4.103, 21.873], [-17.181, 1.24, 21.811], [-15.502, 4.091, 21.843], [-0.47, 1.22, 21.76], [-18.858, 4.064, 21.782], [-2.148, 0.284, 23.173], [-0.468, 3.126, 23.181], [-5.493, 0.294, 23.21], [-3.822, 3.122, 23.184], [-8.827, 0.311, 23.285], [-7.161, 3.143, 23.252], [-12.158, 0.324, 23.313], [-10.491, 3.157, 23.307], [-15.496, 0.314, 23.269], [-13.826, 3.159, 23.297], [-18.853, 0.294, 23.196], [-17.173, 3.142, 23.235], [-2.147, 2.187, 24.786], [-0.47, 5.033, 24.791], [-5.494, 2.191, 24.833], [-3.822, 5.03, 24.809], [-8.831, 2.209, 24.925], [-7.162, 5.046, 24.89], [-12.16, 2.221, 24.951], [-10.496, 5.057, 24.957], [-15.492, 2.211, 24.906], [-13.826, 5.058, 24.942], [-18.848, 2.2, 24.811], [-17.168, 5.046, 24.856]]}}, {"contact_face": "(0001)", "contact_strains_percent": [-4.4, -6.3], "area_angstrom2": 113.9, "formula": "Ge134P84Ti96", "electron_barrier_eV": 0.41, "hole_barrier_eV": 0.25, "interface_energy_J_per_m2": 1.54, "k_mesh": [4, 2, 1], "largest_force_eV_per_angstrom": 0.07, "relaxation_settled": true, "thickest_mixed_layer_angstrom": 0.0, "contact_atoms": 180, "contact_atoms_over_3.6_angstrom_from_the_semiconductors": 147, "structure_from_the_learned_potential": {"lattice_angstrom": [[-8.027, 5.676, 0.0], [-4.013, -11.351, 0.0], [-4.429, -0.414, 49.99]], "species": ["Ti", "Ti", "Ti", "Ti", "Ti", "Ti", "Ti", "Ti", "Ti", "Ti", "Ti", "Ti", "P", "P", "P", "P", "P", "P", "P", "P", "P", "P", "P", "P", "Ti", "Ti", "Ti", "Ti", "Ti", "Ti", "Ti", "Ti", "Ti", "Ti", "Ti", "Ti", "Ge", "Ge", "Ge", "Ge", "Ge", "Ge", "Ge", "Ge", "Ge", "Ge", "Ge", "Ge", "Ge", "Ge", "Ge", "Ge", "Ge", "Ge", "Ge", "Ge", "Ge", "Ge", "Ge", "Ge", "Ge", "Ge", "Ge", "Ge", "Ge", "Ge", "Ge", "Ge", "Ge", "Ge", "Ge", "Ge", "Ge", "Ge", "Ge", "Ge", "Ge", "Ge", "Ge", "Ge", "Ge", "Ge", "Ge", "Ge", "Ge", "Ge", "Ge", "Ge", "Ge", "Ge", "Ge", "Ge", "Ge", "Ge", "Ge", "Ge", "Ge", "Ge", "Ge", "Ge", "Ge", "Ge", "Ge", "Ge", "Ge", "Ge", "Ge", "Ge", "Ge", "Ge", "Ge", "Ge", "Ge", "Ge", "Ge", "Ge", "Ge", "Ge", "Ge", "Ge", "Ge", "Ge", "Ge", "Ge", "Ge", "Ge", "Ge", "Ge", "Ge", "Ge", "Ge", "Ge", "Ge", "Ge", "Ge", "Ge", "Ge", "Ge", "Ge", "Ge", "Ge", "Ge", "Ge", "Ge", "Ge", "Ge", "Ge", "Ge", "Ge", "Ge", "Ge", "Ge", "Ge", "Ge", "Ge", "Ge", "Ge", "Ge", "Ge", "Ge", "Ge", "Ge", "Ge", "Ge", "Ge", "Ge", "Ge", "Ge", "Ge", "Ge", "Ti", "Ti", "Ti", "Ti", "Ti", "Ti", "Ti", "Ti", "Ti", "Ti", "Ti", "Ti", "P", "P", "P", "P", "P", "P", "P", "P", "P", "P", "P", "P", "Ti", "Ti", "Ti", "Ti", "Ti", "Ti", "Ti", "Ti", "Ti", "Ti", "Ti", "Ti", "P", "P", "P", "P", "P", "P", "P", "P", "P", "P", "P", "P", "Ti", "Ti", "Ti", "Ti", "Ti", "Ti", "Ti", "Ti", "Ti", "Ti", "Ti", "Ti", "P", "P", "P", "P", "P", "P", "P", "P", "P", "P", "P", "P", "Ti", "Ti", "Ti", "Ti", "Ti", "Ti", "Ti", "Ti", "Ti", "Ti", "Ti", "Ti", "P", "P", "P", "P", "P", "P", "P", "P", "P", "P", "P", "P", "Ti", "Ti", "Ti", "Ti", "Ti", "Ti", "Ti", "Ti", "Ti", "Ti", "Ti", "Ti", "P", "P", "P", "P", "P", "P", "P", "P", "P", "P", "P", "P", "Ti", "Ti", "Ti", "Ti", "Ti", "Ti", "Ti", "Ti", "Ti", "Ti", "Ti", "Ti", "P", "P", "P", "P", "P", "P", "P", "P", "P", "P", "P", "P"], "cartesian_positions_angstrom": [[-9.732, -4.792, -17.215], [-3.41, 1.384, -17.193], [-9.412, -1.442, -17.196], [-4.38, -8.544, -17.186], [-6.69, -3.339, -17.18], [-0.729, -0.532, -17.176], [-7.052, -6.636, -17.176], [-4.059, -5.199, -17.174], [-6.392, -0.054, -17.17], [-6.064, 3.279, -17.168], [-9.078, 1.88, -17.165], [-3.727, -1.914, -17.155], [-8.62, -3.232, -15.792], [-11.621, -4.659, -15.756], [-6.309, -8.416, -15.748], [-8.302, 0.116, -15.728], [-3.289, -6.928, -15.719], [-5.305, 1.526, -15.708], [-8.938, -6.503, -15.703], [-2.632, -0.311, -15.692], [-2.941, -3.647, -15.665], [-7.956, 3.425, -15.664], [-5.941, -5.068, -15.662], [-5.618, -1.786, -15.631], [-10.532, -3.041, -14.442], [-7.626, -1.687, -14.338], [-5.438, -10.099, -14.33], [-5.228, -6.891, -14.325], [-8.218, -8.276, -14.297], [-1.866, -2.017, -14.291], [-7.183, 1.643, -14.281], [-10.808, -6.378, -14.29], [-4.526, -0.185, -14.271], [-7.849, -4.911, -14.258], [-2.122, -5.384, -14.233], [-4.81, -3.539, -14.186], [-4.183, -8.559, -12.481], [-9.577, -1.426, -12.324], [-7.221, -0.24, -12.326], [-3.911, -5.978, -12.317], [-9.326, -3.906, -12.3], [-6.557, -3.194, -12.273], [-3.958, -1.732, -12.267], [-6.023, 2.918, -12.25], [-6.632, -9.104, -12.242], [-8.234, 4.427, -12.232], [-7.835, -6.725, -12.218], [-1.934, -3.352, -12.16], [-4.118, -0.196, -10.153], [-0.092, -0.05, -10.083], [-5.899, 1.603, -10.05], [-2.165, 1.286, -10.025], [-10.006, -4.469, -10.026], [-6.166, -4.168, -10.005], [-7.9, 0.177, -9.997], [-4.06, -5.456, -9.966], [-7.974, -5.833, -9.912], [-1.956, -4.201, -9.901], [-10.02, -2.853, -8.118], [-4.022, -7.1, -8.1], [-8.023, -1.383, -8.073], [-6.002, -8.58, -8.054], [-4.058, -1.424, -8.024], [-8.009, 4.278, -8.029], [-6.063, -2.81, -7.989], [-5.982, 2.873, -7.98], [-2.0, -2.76, -7.964], [-7.965, -7.175, -7.927], [-6.02, -4.257, -6.02], [-6.02, 1.419, -6.02], [-2.007, -4.257, -6.02], [-2.007, 1.419, -6.02], [-10.033, -4.257, -6.02], [-4.013, 0.0, -6.02], [-8.027, -5.676, -6.02], [0.0, 0.0, -6.02], [-4.013, -5.676, -6.02], [-8.027, 0.0, -6.02], [-4.013, -1.419, -4.013], [-8.027, -7.095, -4.013], [-8.027, 4.257, -4.013], [-4.013, -7.095, -4.013], [-8.027, -1.419, -4.013], [-6.02, -8.514, -4.013], [-6.02, -2.838, -4.013], [-10.033, -2.838, -4.013], [-2.007, -2.838, -4.013], [-6.02, 2.838, -4.013], [-2.007, 1.419, -2.007], [-6.02, -4.257, -2.007], [-10.033, -4.257, -2.007], [-2.007, -4.257, -2.007], [-6.02, 1.419, -2.007], [-4.013, -5.676, -2.007], [-4.013, 0.0, -2.007], [-8.027, 0.0, -2.007], [0.0, 0.0, -2.007], [-8.027, -5.676, -2.007], [-4.013, -7.095, 0.0], [-4.013, -1.419, 0.0], [-8.027, -1.419, 0.0], [-8.027, 4.257, 0.0], [-8.027, -7.095, 0.0], [-2.007, -2.838, 0.0], [-6.02, -8.514, 0.0], [-6.02, 2.838, 0.0], [-10.033, -2.838, 0.0], [-6.02, -2.838, 0.0], [-2.007, -4.257, 2.007], [-2.007, 1.419, 2.007], [-6.02, 1.419, 2.007], [-10.033, -4.257, 2.007], [-6.02, -4.257, 2.007], [0.0, 0.0, 2.007], [-4.013, -5.676, 2.007], [-8.027, -5.676, 2.007], [-8.027, 0.0, 2.007], [-4.013, 0.0, 2.007], [-8.027, 4.257, 4.013], [-4.013, -7.095, 4.013], [-8.027, -7.095, 4.013], [-8.027, -1.419, 4.013], [-4.013, -1.419, 4.013], [-10.033, -2.838, 4.013], [-2.007, -2.838, 4.013], [-6.02, -2.838, 4.013], [-6.02, 2.838, 4.013], [-6.02, -8.514, 4.013], [-10.033, -4.257, 6.02], [-2.007, -4.257, 6.02], [-6.02, -4.257, 6.02], [-6.02, 1.419, 6.02], [-2.007, 1.419, 6.02], [-8.027, 0.0, 6.02], [0.0, 0.0, 6.02], [-4.013, 0.0, 6.02], [-8.027, -5.676, 6.02], [-4.013, -5.676, 6.02], [-8.011, 4.164, 7.907], [-5.936, 2.936, 7.907], [-2.046, -2.79, 7.966], [-4.081, -1.434, 7.998], [-4.0, -7.159, 8.003], [-10.029, -2.84, 8.048], [-7.962, -7.042, 8.079], [-6.056, -2.848, 8.066], [-8.035, -1.359, 8.123], [-6.012, -8.59, 8.137], [-3.88, -5.658, 9.902], [-5.927, 1.644, 9.913], [-8.012, 5.352, 9.976], [-7.989, 0.341, 9.98], [-4.198, -0.08, 10.026], [-10.244, -4.304, 10.014], [-2.008, 1.05, 10.013], [-5.951, -4.334, 10.038], [-2.056, -4.017, 10.051], [-8.105, -5.548, 10.062], [-3.484, -6.406, 12.209], [-5.843, 2.542, 12.22], [-4.908, -1.019, 12.235], [-7.865, 4.288, 12.256], [-2.477, -2.864, 12.259], [-10.697, -3.366, 12.277], [-5.256, -3.66, 12.282], [-7.531, -0.216, 12.296], [-8.231, -6.401, 12.328], [-5.723, -9.989, 12.389], [-5.9, -7.453, 12.391], [-8.166, -2.655, 12.401], [-8.604, 2.668, 14.19], [-3.214, -1.04, 14.215], [-3.58, -4.445, 14.226], [-4.177, -10.963, 14.245], [-5.939, 0.749, 14.24], [-6.31, -2.469, 14.288], [-9.678, -7.241, 14.308], [-3.992, -7.763, 14.322], [-6.592, -5.818, 14.35], [-8.989, -0.712, 14.342], [-9.233, -3.967, 14.363], [-6.961, -9.034, 14.373], [-4.338, -2.642, 15.619], [-1.325, -1.235, 15.617], [-1.685, -4.554, 15.652], [-4.038, 0.654, 15.667], [-6.731, 2.511, 15.677], [-4.689, -5.964, 15.716], [-7.06, -0.756, 15.724], [-10.388, -5.503, 15.74], [-7.346, -4.066, 15.749], [-10.084, -2.224, 15.74], [-5.06, -9.302, 15.746], [-7.749, -7.349, 15.756], [-2.454, -2.8, 17.13], [-5.127, -0.922, 17.152], [-7.5, 4.267, 17.16], [-2.146, 0.469, 17.16], [-5.436, -4.193, 17.17], [-4.829, 2.383, 17.166], [-2.794, -6.109, 17.175], [-7.836, 0.981, 17.172], [-5.815, -7.526, 17.188], [-8.154, -2.332, 17.193], [-11.178, -3.768, 17.204], [-8.494, -5.627, 17.211], [-5.921, 0.815, 18.79], [-8.605, 2.717, 18.794], [-8.93, -0.589, 18.804], [-9.267, -3.894, 18.817], [-9.608, -7.223, 18.797], [-3.241, -1.082, 18.788], [-3.555, -4.361, 18.792], [-3.913, -7.68, 18.804], [-4.261, -11.021, 18.8], [-6.24, -2.476, 18.798], [-6.571, -5.779, 18.802], [-6.928, -9.12, 18.788], [-4.812, 2.388, 20.431], [-7.489, 4.279, 20.438], [-7.817, 0.979, 20.436], [-8.147, -2.329, 20.44], [-8.486, -5.647, 20.434], [-2.14, 0.495, 20.434], [-2.464, -2.806, 20.442], [-2.8, -6.112, 20.439], [-11.173, -3.758, 20.437], [-5.138, -0.915, 20.436], [-5.464, -4.217, 20.436], [-5.815, -7.538, 20.432], [-6.709, 2.539, 21.897], [-1.359, -1.242, 21.9], [-1.691, -4.553, 21.899], [-10.056, -2.19, 21.891], [-10.39, -5.502, 21.892], [-4.035, 0.649, 21.897], [-4.365, -2.658, 21.901], [-4.705, -5.973, 21.893], [-5.044, -9.286, 21.893], [-7.041, -0.767, 21.897], [-7.375, -4.081, 21.891], [-7.716, -7.394, 21.891], [-5.934, 0.796, 23.358], [-8.609, 2.688, 23.358], [-8.945, -0.625, 23.355], [-9.279, -3.935, 23.352], [-9.614, -7.245, 23.355], [-3.259, -1.094, 23.359], [-3.594, -4.408, 23.356], [-3.93, -7.719, 23.352], [-4.262, -11.027, 23.356], [-6.27, -2.515, 23.355], [-6.606, -5.828, 23.353], [-6.94, -9.136, 23.355], [-4.825, 2.364, 24.994], [-7.5, 4.256, 24.994], [-7.835, 0.944, 24.993], [-8.17, -2.367, 24.99], [-8.505, -5.678, 24.991], [-2.149, 0.473, 24.994], [-2.484, -2.84, 24.994], [-2.82, -6.152, 24.991], [-11.18, -3.785, 24.992], [-5.159, -0.947, 24.994], [-5.495, -4.259, 24.992], [-5.83, -7.57, 24.992], [-5.933, 0.796, 26.631], [-8.61, 2.686, 26.631], [-8.946, -0.624, 26.628], [-9.279, -3.934, 26.629], [-9.613, -7.246, 26.632], [-3.259, -1.096, 26.632], [-3.594, -4.408, 26.63], [-3.931, -7.719, 26.631], [-4.263, -11.028, 26.633], [-6.27, -2.514, 26.629], [-6.605, -5.828, 26.63], [-6.939, -9.138, 26.634], [-6.708, 2.537, 28.092], [-1.355, -1.248, 28.093], [-1.691, -4.557, 28.09], [-10.053, -2.187, 28.086], [-10.384, -5.5, 28.088], [-4.032, 0.645, 28.096], [-4.367, -2.664, 28.089], [-4.702, -5.973, 28.09], [-5.036, -9.285, 28.095], [-7.044, -0.768, 28.087], [-7.374, -4.081, 28.087], [-7.711, -7.393, 28.094], [-4.808, 2.393, 29.551], [-7.475, 4.286, 29.548], [-7.819, 0.974, 29.554], [-8.149, -2.333, 29.54], [-8.482, -5.64, 29.547], [-2.127, 0.495, 29.551], [-2.466, -2.816, 29.55], [-2.801, -6.12, 29.55], [-11.152, -3.752, 29.545], [-5.148, -0.924, 29.549], [-5.474, -4.226, 29.551], [-5.807, -7.535, 29.552], [-5.916, 0.818, 31.192], [-8.594, 2.725, 31.188], [-8.932, -0.607, 31.187], [-9.246, -3.891, 31.182], [-9.584, -7.209, 31.191], [-3.251, -1.087, 31.182], [-3.575, -4.385, 31.199], [-3.902, -7.694, 31.188], [-4.222, -10.999, 31.18], [-6.264, -2.491, 31.191], [-6.586, -5.784, 31.189], [-6.918, -9.112, 31.18]]}, "structure_relaxed_in_r2scan": {"lattice_angstrom": [[-8.027, 5.676, 0.0], [-4.013, -11.351, 0.0], [-4.439, -0.437, 49.812]], "species": ["Ti", "Ti", "Ti", "Ti", "Ti", "Ti", "Ti", "Ti", "Ti", "Ti", "Ti", "Ti", "P", "P", "P", "P", "P", "P", "P", "P", "P", "P", "P", "P", "Ti", "Ti", "Ti", "Ti", "Ti", "Ti", "Ti", "Ti", "Ti", "Ti", "Ti", "Ti", "Ge", "Ge", "Ge", "Ge", "Ge", "Ge", "Ge", "Ge", "Ge", "Ge", "Ge", "Ge", "Ge", "Ge", "Ge", "Ge", "Ge", "Ge", "Ge", "Ge", "Ge", "Ge", "Ge", "Ge", "Ge", "Ge", "Ge", "Ge", "Ge", "Ge", "Ge", "Ge", "Ge", "Ge", "Ge", "Ge", "Ge", "Ge", "Ge", "Ge", "Ge", "Ge", "Ge", "Ge", "Ge", "Ge", "Ge", "Ge", "Ge", "Ge", "Ge", "Ge", "Ge", "Ge", "Ge", "Ge", "Ge", "Ge", "Ge", "Ge", "Ge", "Ge", "Ge", "Ge", "Ge", "Ge", "Ge", "Ge", "Ge", "Ge", "Ge", "Ge", "Ge", "Ge", "Ge", "Ge", "Ge", "Ge", "Ge", "Ge", "Ge", "Ge", "Ge", "Ge", "Ge", "Ge", "Ge", "Ge", "Ge", "Ge", "Ge", "Ge", "Ge", "Ge", "Ge", "Ge", "Ge", "Ge", "Ge", "Ge", "Ge", "Ge", "Ge", "Ge", "Ge", "Ge", "Ge", "Ge", "Ge", "Ge", "Ge", "Ge", "Ge", "Ge", "Ge", "Ge", "Ge", "Ge", "Ge", "Ge", "Ge", "Ge", "Ge", "Ge", "Ge", "Ge", "Ge", "Ge", "Ge", "Ge", "Ge", "Ge", "Ge", "Ge", "Ti", "Ti", "Ti", "Ti", "Ti", "Ti", "Ti", "Ti", "Ti", "Ti", "Ti", "Ti", "P", "P", "P", "P", "P", "P", "P", "P", "P", "P", "P", "P", "Ti", "Ti", "Ti", "Ti", "Ti", "Ti", "Ti", "Ti", "Ti", "Ti", "Ti", "Ti", "P", "P", "P", "P", "P", "P", "P", "P", "P", "P", "P", "P", "Ti", "Ti", "Ti", "Ti", "Ti", "Ti", "Ti", "Ti", "Ti", "Ti", "Ti", "Ti", "P", "P", "P", "P", "P", "P", "P", "P", "P", "P", "P", "P", "Ti", "Ti", "Ti", "Ti", "Ti", "Ti", "Ti", "Ti", "Ti", "Ti", "Ti", "Ti", "P", "P", "P", "P", "P", "P", "P", "P", "P", "P", "P", "P", "Ti", "Ti", "Ti", "Ti", "Ti", "Ti", "Ti", "Ti", "Ti", "Ti", "Ti", "Ti", "P", "P", "P", "P", "P", "P", "P", "P", "P", "P", "P", "P", "Ti", "Ti", "Ti", "Ti", "Ti", "Ti", "Ti", "Ti", "Ti", "Ti", "Ti", "Ti", "P", "P", "P", "P", "P", "P", "P", "P", "P", "P", "P", "P"], "cartesian_positions_angstrom": [[-9.726, -4.764, -17.18], [-3.388, 1.405, -17.168], [-9.408, -1.426, -17.176], [-4.386, -8.532, -17.17], [-6.694, -3.33, -17.156], [-0.718, -0.494, -17.158], [-7.053, -6.619, -17.156], [-4.059, -5.182, -17.156], [-6.385, -0.022, -17.16], [-6.058, 3.317, -17.155], [-9.074, 1.907, -17.15], [-3.718, -1.9, -17.142], [-8.617, -3.2, -15.744], [-11.601, -4.631, -15.707], [-6.309, -8.388, -15.707], [-8.306, 0.129, -15.714], [-3.293, -6.912, -15.719], [-5.295, 1.562, -15.701], [-8.929, -6.471, -15.676], [-2.623, -0.293, -15.67], [-2.936, -3.626, -15.644], [-7.966, 3.45, -15.654], [-5.926, -5.054, -15.627], [-5.608, -1.76, -15.639], [-10.538, -2.995, -14.419], [-7.586, -1.65, -14.336], [-5.447, -10.071, -14.327], [-5.202, -6.876, -14.308], [-8.248, -8.227, -14.271], [-1.88, -2.005, -14.284], [-7.175, 1.663, -14.319], [-10.813, -6.397, -14.271], [-4.524, -0.168, -14.281], [-7.829, -4.89, -14.234], [-2.14, -5.383, -14.25], [-4.822, -3.485, -14.203], [-4.196, -8.634, -12.379], [-9.453, -1.409, -12.258], [-7.132, -0.109, -12.362], [-3.834, -6.087, -12.273], [-9.352, -3.906, -12.292], [-6.616, -3.291, -12.306], [-3.984, -1.689, -12.259], [-6.068, 2.841, -12.229], [-6.694, -9.124, -12.255], [-8.226, 4.388, -12.193], [-7.772, -6.706, -12.218], [-1.916, -3.342, -12.149], [-4.104, -0.221, -10.121], [-0.119, -0.056, -10.074], [-5.892, 1.581, -10.018], [-2.178, 1.312, -10.025], [-10.024, -4.482, -10.022], [-6.156, -4.173, -10.013], [-7.9, 0.152, -10.002], [-4.046, -5.468, -9.949], [-7.973, -5.83, -9.91], [-1.944, -4.214, -9.893], [-10.024, -2.862, -8.119], [-4.025, -7.104, -8.089], [-8.021, -1.397, -8.066], [-6.013, -8.57, -8.043], [-4.064, -1.442, -8.001], [-8.024, 4.274, -8.019], [-6.062, -2.824, -7.989], [-5.984, 2.883, -7.972], [-2.004, -2.771, -7.957], [-7.97, -7.165, -7.921], [-6.02, -4.257, -6.02], [-6.02, 1.419, -6.02], [-2.007, -4.257, -6.02], [-2.007, 1.419, -6.02], [-10.033, -4.257, -6.02], [-4.013, 0.0, -6.02], [-8.027, -5.676, -6.02], [0.0, 0.0, -6.02], [-4.013, -5.676, -6.02], [-8.027, 0.0, -6.02], [-4.013, -1.419, -4.013], [-8.027, -7.095, -4.013], [-8.027, 4.257, -4.013], [-4.013, -7.095, -4.013], [-8.027, -1.419, -4.013], [-6.02, -8.514, -4.013], [-6.02, -2.838, -4.013], [-10.033, -2.838, -4.013], [-2.007, -2.838, -4.013], [-6.02, 2.838, -4.013], [-2.007, 1.419, -2.007], [-6.02, -4.257, -2.007], [-10.033, -4.257, -2.007], [-2.007, -4.257, -2.007], [-6.02, 1.419, -2.007], [-4.013, -5.676, -2.007], [-4.013, 0.0, -2.007], [-8.027, 0.0, -2.007], [0.0, 0.0, -2.007], [-8.027, -5.676, -2.007], [-4.013, -7.095, 0.0], [-4.013, -1.419, 0.0], [-8.027, -1.419, 0.0], [-8.027, 4.257, 0.0], [-8.027, -7.095, 0.0], [-2.007, -2.838, 0.0], [-6.02, -8.514, 0.0], [-6.02, 2.838, 0.0], [-10.033, -2.838, 0.0], [-6.02, -2.838, 0.0], [-2.007, -4.257, 2.007], [-2.007, 1.419, 2.007], [-6.02, 1.419, 2.007], [-10.033, -4.257, 2.007], [-6.02, -4.257, 2.007], [0.0, 0.0, 2.007], [-4.013, -5.676, 2.007], [-8.027, -5.676, 2.007], [-8.027, 0.0, 2.007], [-4.013, 0.0, 2.007], [-8.027, 4.257, 4.013], [-4.013, -7.095, 4.013], [-8.027, -7.095, 4.013], [-8.027, -1.419, 4.013], [-4.013, -1.419, 4.013], [-10.033, -2.838, 4.013], [-2.007, -2.838, 4.013], [-6.02, -2.838, 4.013], [-6.02, 2.838, 4.013], [-6.02, -8.514, 4.013], [-10.033, -4.257, 6.02], [-2.007, -4.257, 6.02], [-6.02, -4.257, 6.02], [-6.02, 1.419, 6.02], [-2.007, 1.419, 6.02], [-8.027, 0.0, 6.02], [0.0, 0.0, 6.02], [-4.013, 0.0, 6.02], [-8.027, -5.676, 6.02], [-4.013, -5.676, 6.02], [-8.01, 4.172, 7.917], [-5.94, 2.936, 7.904], [-2.042, -2.791, 7.973], [-4.076, -1.432, 7.996], [-3.998, -7.147, 8.019], [-10.031, -2.837, 8.054], [-7.97, -7.039, 8.077], [-6.043, -2.864, 8.075], [-8.025, -1.361, 8.128], [-6.012, -8.589, 8.142], [-3.863, -5.677, 9.957], [-5.912, 1.651, 9.92], [-7.989, 5.353, 10.0], [-7.97, 0.341, 9.991], [-4.192, -0.072, 10.021], [-10.228, -4.28, 10.044], [-1.991, 1.044, 10.018], [-5.935, -4.342, 10.068], [-2.041, -4.017, 10.06], [-8.102, -5.561, 10.086], [-3.326, -6.46, 12.254], [-5.784, 2.558, 12.235], [-4.831, -0.994, 12.257], [-7.872, 4.316, 12.299], [-2.452, -2.92, 12.3], [-10.736, -3.403, 12.332], [-5.248, -3.571, 12.292], [-7.522, -0.227, 12.309], [-8.202, -6.398, 12.371], [-5.687, -9.926, 12.384], [-5.852, -7.389, 12.365], [-8.132, -2.69, 12.376], [-8.639, 2.69, 14.254], [-3.217, -1.081, 14.296], [-3.576, -4.447, 14.264], [-4.208, -10.951, 14.301], [-5.934, 0.726, 14.266], [-6.305, -2.472, 14.361], [-9.707, -7.261, 14.324], [-4.004, -7.743, 14.375], [-6.614, -5.84, 14.423], [-8.99, -0.72, 14.36], [-9.237, -3.953, 14.408], [-6.956, -9.026, 14.399], [-4.342, -2.655, 15.676], [-1.322, -1.234, 15.677], [-1.685, -4.562, 15.679], [-4.034, 0.654, 15.682], [-6.736, 2.498, 15.693], [-4.693, -5.958, 15.758], [-7.069, -0.753, 15.756], [-10.398, -5.504, 15.749], [-7.347, -4.066, 15.787], [-10.087, -2.221, 15.768], [-5.072, -9.286, 15.783], [-7.772, -7.361, 15.788], [-2.452, -2.807, 17.177], [-5.128, -0.917, 17.192], [-7.497, 4.262, 17.207], [-2.15, 0.472, 17.203], [-5.448, -4.201, 17.225], [-4.839, 2.377, 17.208], [-2.797, -6.11, 17.216], [-7.838, 0.975, 17.212], [-5.831, -7.524, 17.239], [-8.161, -2.337, 17.23], [-11.174, -3.774, 17.234], [-8.507, -5.637, 17.244], [-5.923, 0.817, 18.809], [-8.598, 2.712, 18.811], [-8.932, -0.588, 18.828], [-9.271, -3.895, 18.832], [-9.608, -7.224, 18.817], [-3.245, -1.08, 18.806], [-3.56, -4.368, 18.814], [-3.921, -7.682, 18.818], [-4.259, -11.019, 18.814], [-6.246, -2.473, 18.814], [-6.584, -5.778, 18.823], [-6.935, -9.119, 18.811], [-4.814, 2.386, 20.451], [-7.492, 4.28, 20.456], [-7.819, 0.973, 20.455], [-8.153, -2.331, 20.455], [-8.492, -5.646, 20.456], [-2.14, 0.493, 20.448], [-2.465, -2.808, 20.454], [-2.803, -6.119, 20.455], [-11.174, -3.759, 20.453], [-5.142, -0.919, 20.452], [-5.471, -4.22, 20.451], [-5.82, -7.541, 20.448], [-6.713, 2.54, 21.886], [-1.362, -1.242, 21.888], [-1.694, -4.553, 21.887], [-10.058, -2.19, 21.882], [-10.394, -5.501, 21.883], [-4.036, 0.648, 21.887], [-4.368, -2.659, 21.886], [-4.709, -5.972, 21.882], [-5.046, -9.285, 21.882], [-7.043, -0.769, 21.887], [-7.379, -4.08, 21.881], [-7.719, -7.393, 21.881], [-5.937, 0.798, 23.324], [-8.613, 2.69, 23.323], [-8.948, -0.624, 23.321], [-9.283, -3.933, 23.319], [-9.618, -7.242, 23.322], [-3.261, -1.095, 23.324], [-3.598, -4.406, 23.321], [-3.933, -7.716, 23.319], [-4.266, -11.026, 23.322], [-6.271, -2.515, 23.321], [-6.61, -5.825, 23.321], [-6.944, -9.134, 23.322], [-4.828, 2.365, 24.941], [-7.504, 4.257, 24.941], [-7.839, 0.946, 24.94], [-8.173, -2.366, 24.938], [-8.509, -5.675, 24.94], [-2.154, 0.474, 24.941], [-2.488, -2.839, 24.941], [-2.823, -6.15, 24.938], [-11.183, -3.783, 24.939], [-5.162, -0.946, 24.941], [-5.498, -4.258, 24.939], [-5.832, -7.568, 24.939], [-5.937, 0.798, 26.557], [-8.612, 2.689, 26.559], [-8.948, -0.621, 26.556], [-9.282, -3.931, 26.557], [-9.617, -7.244, 26.559], [-3.261, -1.094, 26.56], [-3.597, -4.406, 26.559], [-3.932, -7.715, 26.557], [-4.266, -11.027, 26.558], [-6.271, -2.513, 26.557], [-6.608, -5.825, 26.558], [-6.94, -9.135, 26.558], [-6.712, 2.539, 27.994], [-1.358, -1.245, 27.994], [-1.695, -4.555, 27.994], [-10.056, -2.186, 27.991], [-10.388, -5.499, 27.992], [-4.035, 0.648, 27.995], [-4.37, -2.663, 27.993], [-4.706, -5.974, 27.994], [-5.037, -9.283, 27.994], [-7.048, -0.767, 27.992], [-7.379, -4.08, 27.991], [-7.715, -7.392, 27.995], [-4.811, 2.39, 29.424], [-7.48, 4.284, 29.421], [-7.822, 0.974, 29.426], [-8.153, -2.334, 29.418], [-8.486, -5.645, 29.42], [-2.129, 0.498, 29.42], [-2.468, -2.811, 29.424], [-2.805, -6.119, 29.426], [-11.157, -3.754, 29.42], [-5.148, -0.923, 29.418], [-5.477, -4.227, 29.424], [-5.814, -7.542, 29.425], [-5.919, 0.817, 31.056], [-8.596, 2.728, 31.058], [-8.933, -0.602, 31.053], [-9.253, -3.895, 31.052], [-9.592, -7.209, 31.057], [-3.25, -1.071, 31.05], [-3.579, -4.376, 31.065], [-3.907, -7.696, 31.056], [-4.231, -11.001, 31.047], [-6.258, -2.484, 31.057], [-6.588, -5.788, 31.054], [-6.924, -9.115, 31.048]]}}], "notes_on_the_results": {"notes": ["the search could add or remove atoms at the chemical potentials given, as if from a reservoir, and the interface energy includes what that gained; had the two crystals been their only source, with pure elements left over, the same cells would give 2.59 J/m², or less if those elements reacted in turn"]}, "run_times": ["structure search with the learned potential PET-MAD, 2 runs (266 to 314 atoms): 1,482 to 1,527 s each on 16 vCPUs (AMD EPYC).", "r²SCAN relaxation in our DFT code, 2 runs (266 to 314 atoms): 846 to 2,192 s each on 60 vCPUs (AMD EPYC, Intel Xeon).", "r²SCAN single point in our DFT code (266 atoms): 1,704 s on 60 vCPUs (AMD EPYC).", "r²SCAN single point in our DFT code (314 atoms): 642 s on 60 vCPUs (AMD EPYC)."]}